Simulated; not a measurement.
{"formula": "AgIrF5", "space_group": "C2/c", "property": "effective masses", "method": {"name": "r²SCAN without spin–orbit coupling or phonons, as the bare bands' conductivity masses, averaged over each edge's carriers at 300 K", "program": "The DFT code and BoltzTraP2 26.3.1"}, "notes": ["A carrier's mass is the harmonic mean over directions.", "The distance to the next band is the least at one k-point, among the states within 0.1 eV of the edge.", "Spin–orbit coupling on its heavy atoms can change the masses markedly.", "The moments are held in their order, which a real crystal may have lost at 300 K. Another order, even of nearly the same energy, can halve or double a heavy mass.", "Values are capped at 50 mₑ. A heavier mass is only rough, and the interpolation's noise can make it far too light.", "Coordinates of k are in the reciprocal axes of the conventional cell.", "The remaining notes are on the crystal's structure and ground state.", "With spin–orbit coupling a gap in r²SCAN is usually too narrow, so it needn't be nearer the real one than the gap without.", "The magnetic orders were compared without spin–orbit coupling, which is strong on Ir, and can change which is lowest.", "r²SCAN can choose the wrong magnetic order, or give one to a crystal that really has none."], "caution": "Some of these results are doubtful; see the notes after them.", "structure": {"cell": {"a": 8.687, "b": 6.869, "c": 7.46, "beta": 109.7}, "sites": [["Ag", "4e", 0, 0.478, 0.25], ["Ir", "4a", 0, 0, 0], ["F", "4e", 0, 0.1065, 0.25], ["F", "8f", 0.0686, 0.2631, 0.9772], ["F", "8f", 0.2217, 0.0839, 0.6223]], "relaxed_in": "r²SCAN", "starting_structure": "a calculated one from the Alexandria database"}, "values": {"electron_mass_mₑ": 13, "electron_masses_by_direction_mₑ": {"along a": 7.2, "along b": 10, "normal to the ab plane": "over 50"}, "electron_density_of_states_mass_mₑ": 9.9, "effective_density_of_conduction_states_at_300_K_per_cm3": 7.8e+20, "conduction_bottom_at": "zone-boundary point k = (1, 0, −0.5)", "distance_to_the_next_conduction_band_of_its_spin_eV": 0.95, "hole_mass_mₑ": 4.6, "hole_masses_by_direction_mₑ": {"along c": 2.0, "normal to the bc plane": 6.9, "along b": "over 50"}, "hole_density_of_states_mass_mₑ": 11, "effective_density_of_valence_states_at_300_K_per_cm3": 8.7e+20, "valence_top_at": "zone-boundary point k = (0.5, 0.5, 0)", "distance_to_the_next_valence_band_of_its_spin_eV": 0.12}, "ground_state": {"method": "r²SCAN", "program": "dft", "energy_above_hull_meV_per_atom": 22, "magnetic_order": "antiferromagnetic"}, "notes_on_the_results": {"notes": ["Electrons, whose edge lies at the zone-boundary point k = (1, 0, −0.5): 7.22 mₑ along a, 10.4 along b and 290 normal to the ab plane, with a harmonic mean of 12.6. Their density-of-states mass, with all bands and valleys, is 9.87 mₑ. At the edge's own wavevector, the next band of its spin lies 1.92 eV higher. Among the states within 0.1 eV of the edge, that vertical distance falls to about 0.95 eV.", "Holes, whose edge lies at the zone-boundary point k = (0.5, 0.5, 0): 1.96 mₑ along c, 6.91 normal to the bc plane and 320 along b, with a harmonic mean of 4.57. Their density-of-states mass, with all bands and valleys, is 10.6 mₑ. At the edge's own wavevector, the next band of its spin lies 0.43 eV lower. Among the states within 0.1 eV of the edge, that vertical distance falls to about 0.12 eV.", "HSE06 puts the valence top near k = (0, 0.4, 0.33), so the holes' masses may differ from these.", "The gap of these bands, 0.62 eV, is well under HSE06's, 2.17, so their edges may be other states than the real ones, or have other shapes.", "The remaining notes are on the crystal's structure and ground state.", "The crystal lies 22 meV per atom above another structure of this formula, one built by analogy with a form of AgGeF₅, in space group C2/c too but with its atoms arranged differently.", "Without a U, the gap in r²SCAN of a compound with moments on an open d shell can be several times too narrow."], "on_the_method": {"known_error": "We have no test on magnets or on bands as narrow as its electrons' and holes', whose masses depend strongly on the functional, and whose real carriers often hop as small polarons."}}, "run_times": {"this_property": ["r²SCAN single point with band energies, 4 runs (14 atoms, 192 k-points, spin-polarised): from 23 s (bands at 121 k-points) to 47 s (bands at 320 k-points) on 16 vCPUs (AMD EPYC), summing to 2.2 min.", "BoltzTraP2, band interpolation and Boltzmann transport (14 atoms, 10 bands, 389 irreducible k-points): 6 s on 4 vCPUs (AMD EPYC).", "Together these used 36 vCPU-minutes."]}}